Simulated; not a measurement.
{"material": "amorphous In₄₃Sn₂₉Al₂₈ oxide", "family": "amorphous oxide semiconductors", "design": {"base": "In", "second": "Al", "second_percent": 28, "third": "Sn", "third_percent": 29, "fourth": null, "fourth_percent": 0}, "nominal_atomic_percent": {"Al": 10.59, "In": 16.26, "O": 62.19, "Sn": 10.96}, "method": "One cell of this glass, which learned potentials quenched from the melt and DFT then relaxed. One cell's values scatter about the glass's. Springs kept the hot anions from pairing. So fast a quench leaves more disorder than a real glass has, and the composition may really crystallise or unmix. VASP then calculated the cells in r²SCAN+rVV10 at one k-point, without spin. A cell counts as relaxed if no force is over 0.15 eV/Å. A learned potential proposes how the ions follow a strain or a field, and directions in which it slides are pinned. That can leave one cell's modulus a fifth too high. The moduli are Voigt's averages, an upper bound. Neighbours are counted within 1.32 times the cation's usual distance to its three nearest anions, and their means are over the cations. The mean bond length averages each kind of bond's median. The formation energy is from the elements' crystals and molecules, whose runs had their own cutoff and k-meshes, with no correction. The electrons' responses are plain r²SCAN's. ε∞ is from our DFT code, by perturbation theory on a 3×3×3 mesh, with the cells as VASP had relaxed them. The ions' part of κ is VASP's, with Born charges from a finite field at one k-point. The spectrum is VASP's, of independent electrons on a 3×3×3 mesh, with the empty bands raised by HSE06's shift. Tauc's line is fitted where α is 30,000 to 200,000 per cm, and no gap is given where it ends well below the cells' lowest transitions. The index is at 633 nm, from our DFT code's ε∞, with that spectrum's dispersion.", "check_against_measurements": {"summary": "Against measurements on dense films and bulk glasses of oxides and oxynitrides, this method's mean error, and its root-mean-square error in a change, were: density 1% low and 5% (45 cases); Young's modulus 18% low and 21% (29 cases); index 1% high and 3% (34 cases); dielectric constant κ 3% low and 37% (76 cases); Tauc gap 13% low and 23% (31 cases, and 1 with no value). Over amorphous materials of all sorts, they were 1% high and 2% for 50 bond lengths, and 1% high and 13% for 53 coordination numbers. No formation energy or thermal conductivity was compared. Those cases had ε∞ from VASP's finite field at one k-point, so the index and κ with our DFT code's ε∞ haven't been compared with measurements.", "properties": {"density": {"bar": "met", "least_change_taken_as_resolved": "12%"}, "Young's modulus": {"bar": "missed, with an error in a change of 21% (23% among films), against a bar of 11% and 64% for predicting no change", "least_change_taken_as_resolved": "26%"}, "refractive index": {"bar": "missed, with an error in a change of 4.1% among films, against a bar of 3.5% and 19% for predicting no change", "least_change_taken_as_resolved": "7%"}, "dielectric constant κ": {"bar": "missed, with an error in a change of 37% (45% among films), against a bar of 15% and 90% for predicting no change", "least_change_taken_as_resolved": "57%"}, "mean bond length": {"bar": "missed, with an error in a change of 2.7% among films, against a bar of 2% and 22% for predicting no change", "least_change_taken_as_resolved": "4%"}, "mean coordination number": {"bar": "missed, with an error in a change of 13% (15% among films), against a bar of 10% and 69% for predicting no change", "least_change_taken_as_resolved": "17%"}}}, "atoms_in_the_cell": {"Al": 10, "In": 16, "O": 61, "Sn": 11}, "density_g_per_cm3": 5.99, "youngs_modulus_gpa": 120.25, "mean_coordination": 5.459, "mean_bond_length_angstrom": 2.051, "formation_energy_ev_per_atom": -2.128, "static_dielectric_constant": 14.188, "refractive_index": 2.039, "tauc_gap_ev": 2.627, "bulk_modulus_gpa": 121.234, "shear_modulus_gpa": 45.048, "electronic_dielectric_constant": 3.981, "hse06_gap_between_levels_at_gamma_ev": 2.358, "failures": [], "structure_from_the_learned_potential": {"cubic_cell_side_angstrom": 10.693, "positions_angstrom": {"Al": [[3.803, 0.541, 0.779], [6.866, 7.516, 7.818], [9.186, 3.162, 6.129], [0.655, 1.421, 0.504], [0.663, 3.903, 2.394], [10.621, 8.932, 0.508], [5.93, 10.277, 5.154], [7.268, 2.312, 3.778], [8.854, 9.774, 6.386], [8.734, 2.962, 1.329]], "In": [[6.53, 0.056, 1.89], [9.314, 8.484, 3.199], [7.918, 4.448, 9.123], [9.801, 6.874, 6.205], [3.578, 1.788, 6.272], [4.16, 8.224, 6.304], [1.915, 0.089, 8.801], [7.627, 7.865, 0.296], [10.605, 5.95, 0.151], [9.185, 5.254, 3.537], [4.417, 8.261, 0.77], [2.146, 10.048, 2.769], [4.373, 4.782, 8.032], [5.551, 3.408, 1.016], [1.44, 9.843, 5.863], [6.859, 1.853, 7.337]], "O": [[3.435, 6.517, 7.358], [8.042, 3.725, 2.913], [9.014, 10.041, 4.555], [0.505, 10.487, 10.288], [9.656, 0.12, 7.623], [9.61, 1.88, 0.008], [4.172, 9.957, 1.997], [8.073, 6.925, 3.99], [6.329, 4.051, 7.859], [5.549, 8.729, 7.988], [5.632, 2.945, 3.1], [7.165, 0.809, 9.222], [4.258, 10.498, 5.731], [9.194, 2.098, 4.716], [6.059, 6.835, 1.319], [2.762, 5.594, 4.48], [4.691, 3.892, 5.89], [1.403, 2.194, 9.717], [1.765, 5.222, 9.696], [8.704, 4.987, 5.813], [0.191, 3.363, 6.666], [6.394, 0.669, 3.897], [0.486, 7.717, 9.808], [10.287, 10.047, 2.062], [10.471, 8.794, 6.246], [2.225, 0.935, 1.289], [3.358, 7.166, 10.116], [10.662, 6.947, 3.974], [5.612, 8.54, 4.716], [8.186, 1.409, 2.25], [5.317, 1.363, 0.681], [2.593, 3.723, 7.451], [4.546, 4.513, 10.139], [4.889, 1.389, 7.941], [5.956, 6.457, 6.773], [9.906, 4.419, 1.438], [3.609, 3.979, 1.888], [1.46, 8.372, 1.693], [2.682, 2.897, 4.66], [7.45, 3.617, 0.255], [3.655, 10.396, 9.91], [8.95, 9.38, 10.416], [8.215, 8.121, 6.91], [1.842, 0.886, 6.968], [2.521, 8.53, 4.474], [6.047, 9.392, 0.004], [1.103, 0.366, 4.197], [0.832, 5.967, 7.014], [7.142, 2.94, 5.498], [5.711, 5.527, 4.084], [7.132, 10.595, 6.435], [2.365, 8.925, 7.66], [0.232, 2.216, 2.129], [8.64, 2.816, 7.793], [3.674, 6.829, 2.194], [1.441, 5.442, 1.749], [7.464, 6.635, 9.247], [9.952, 4.78, 9.237], [9.559, 7.432, 1.235], [0.329, 4.283, 4.059], [7.324, 8.886, 2.355]], "Sn": [[6.546, 4.826, 5.858], [0.841, 3.707, 8.569], [4.178, 4.104, 3.873], [9.954, 0.817, 3.455], [3.189, 5.478, 0.583], [5.492, 10.435, 9.008], [6.242, 7.302, 3.279], [1.925, 7.111, 8.531], [1.618, 4.398, 5.67], [1.896, 6.999, 3.225], [9.106, 0.398, 9.449]]}}, "structure_relaxed_by_dft": {"cubic_cell_side_angstrom": 10.675, "positions_angstrom": {"Al": [[3.812, 0.565, 0.769], [6.834, 7.508, 7.784], [9.152, 3.157, 6.117], [0.671, 1.411, 0.522], [0.679, 3.895, 2.398], [10.61, 8.926, 0.515], [5.908, 10.264, 5.147], [7.275, 2.307, 3.775], [8.841, 9.76, 6.382], [8.723, 2.96, 1.316]], "In": [[6.515, 0.068, 1.893], [9.276, 8.469, 3.198], [7.902, 4.457, 9.092], [9.787, 6.862, 6.215], [3.559, 1.781, 6.248], [4.142, 8.134, 6.246], [1.906, 0.075, 8.792], [7.609, 7.857, 0.279], [10.584, 5.939, 0.159], [9.164, 5.25, 3.534], [4.413, 8.255, 0.756], [2.219, 10.047, 2.808], [4.343, 4.721, 8.042], [5.566, 3.429, 1.037], [1.439, 9.827, 5.872], [6.831, 1.862, 7.331]], "O": [[3.438, 6.458, 7.354], [8.004, 3.739, 2.891], [9.007, 10.031, 4.558], [0.516, 10.468, 10.288], [9.653, 0.128, 7.606], [9.61, 1.881, 0.013], [4.209, 9.96, 1.99], [8.028, 6.908, 3.972], [6.309, 4.063, 7.836], [5.505, 8.705, 7.93], [5.618, 2.928, 3.108], [7.142, 0.799, 9.199], [4.226, 10.509, 5.671], [9.179, 2.107, 4.688], [6.06, 6.779, 1.293], [2.76, 5.586, 4.482], [4.682, 3.846, 5.874], [1.421, 2.197, 9.725], [1.773, 5.19, 9.69], [8.682, 4.988, 5.813], [0.173, 3.365, 6.658], [6.409, 0.668, 3.901], [0.508, 7.704, 9.812], [10.243, 10.031, 2.055], [10.457, 8.773, 6.242], [2.238, 0.936, 1.312], [3.353, 7.15, 10.101], [10.643, 6.944, 3.976], [5.585, 8.532, 4.686], [8.176, 1.419, 2.241], [5.324, 1.388, 0.678], [2.578, 3.69, 7.435], [4.55, 4.498, 10.138], [4.856, 1.388, 7.929], [5.943, 6.48, 6.694], [9.905, 4.398, 1.439], [3.587, 3.966, 1.892], [1.478, 8.39, 1.722], [2.645, 2.887, 4.634], [7.448, 3.61, 0.235], [3.65, 10.381, 9.898], [8.941, 9.361, 10.378], [8.198, 8.115, 6.903], [1.825, 0.895, 6.968], [2.549, 8.494, 4.508], [6.037, 9.364, 10.645], [1.116, 0.362, 4.2], [0.838, 5.962, 7.009], [7.155, 2.947, 5.496], [5.664, 5.518, 4.067], [7.107, 10.576, 6.437], [2.381, 8.896, 7.65], [0.25, 2.206, 2.136], [8.628, 2.808, 7.793], [3.69, 6.832, 2.205], [1.445, 5.447, 1.757], [7.42, 6.621, 9.212], [9.932, 4.785, 9.219], [9.542, 7.427, 1.235], [0.324, 4.29, 4.056], [7.289, 8.87, 2.34]], "Sn": [[6.518, 4.824, 5.829], [0.829, 3.685, 8.562], [4.153, 4.078, 3.866], [9.953, 0.81, 3.451], [3.191, 5.471, 0.589], [5.471, 10.403, 8.963], [6.201, 7.282, 3.248], [1.931, 7.092, 8.519], [1.607, 4.395, 5.666], [1.897, 6.995, 3.232], [9.09, 0.411, 9.43]]}}, "run_times": ["r²SCAN response to a field in our DFT code, 4 runs (98 to 103 atoms): 26 to 32 s each on one H100."]}